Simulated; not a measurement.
{"formula": "Mg4PdAu3", "space_group": "R-3m", "property": "surface energy and work function", "of": {"face": "(1 0 -1 1)", "terminations": ["Au, with Mg at 0.49 Å, Au at 0.97 Å, Mg at 1.47 Å and Pd at 1.95 Å beneath it as cut", "Mg, with Au at 0.48 Å, Mg at 0.98 Å and Pd at 1.46 Å beneath it as cut"]}, "method": {"name": "r²SCAN on a slab", "program": "dft", "known_error": "In our r²SCAN tests, work functions were 0.2 eV too low on average and up to 0.7 (37 faces of 16 crystals), and five elements' mean surface energies within 21% of measurement; compounds' are untested."}, "notes": ["The surface stress is rough: in our test on one face of a metal, it went from 0.8 to 1.9 N/m with the mesh and the thickness.", "The cut breaks 28.6 Mg–Au (2.79 to 2.83 Å), 14.3 Mg–Mg (3.23 to 3.27 Å), 8.6 Au–Au (3.28 Å), 5.7 Mg–Pd (2.80 Å) and 5.7 Pd–Au (3.21 Å) bonds per nm², for the two new faces together.", "The slab's two sides differ, so its energy and stress are their means, and any pair of numbers is in the order of the terminations.", "The slab is bare and stoichiometric. A learned potential (PET-OMat) chose its cut and starting positions, from which r²SCAN relaxed it, with its middle held. A reconstruction may have been missed, and no other thickness was tried.", "The values leave out spin–orbit coupling."], "structure": {"cell": {"a": 4.578, "c": 22.526}, "sites": [["Mg", "6c", 0, 0, 0.1241], ["Mg", "6c", 0, 0, 0.3745], ["Pd", "3a", 0, 0, 0], ["Au", "3b", 0, 0, 0.5], ["Au", "6c", 0, 0, 0.2526]], "relaxed_in": "r²SCAN", "starting_structure": "a calculated one from the Alexandria database", "slab": {"atoms": 24, "thickness_A": 11.7, "surface_cell": {"a": 4.58, "b": 7.96, "gamma": 106.7}}}, "values": {"mean_surface_energy_J_per_m2": 1.22, "work_function_eV": [4.02, 3.59], "mean_tensile_surface_stress_averaged_over_directions_N_per_m": 1.0, "outer_atoms_move_out_from_slab_middle_A": [{"Au": -0.18}, {"Mg": -0.16}]}, "ground_state": {"method": "r²SCAN", "program": "dft", "energy_above_hull_meV_per_atom": 0, "magnetic_order": "none"}, "notes_on_the_results": {"notes": ["Another cut of this face gives 1.19 J/m²."]}, "run_times": {"this_property": ["The learned potential PET-OMat, first guess at the structure, which DFT may not use (8 atoms): 15 s on 4 vCPUs (Intel Xeon).", "The learned potential PET-OMat, screening and relaxations of candidate slabs, 3 runs (at most 112 atoms): from 28 s (1 face) to 2.2 min (15 faces) on 16 vCPUs (Intel Xeon), summing to 3.3 min.", "r²SCAN relaxation in a fixed cell, 5 runs (cell with vacuum): from 14 s (16 atoms, 64 k-points, 5 steps) to 99 s (24 atoms, 64 k-points, 4 steps) on 16 vCPUs, summing to 4.4 min.", "r²SCAN single point, 7 runs: from 33 s (32 atoms, 84 k-points, cell with vacuum) to 88 s (40 atoms, 60 k-points, cell with vacuum) on 16 vCPUs, summing to 6.9 min.", "r²SCAN single point, 3 runs: from 66 s (16 atoms, 144 k-points, cell with vacuum) to 3.1 min (8 atoms, 1,428 k-points) on 4 vCPUs (Intel Xeon), summing to 5.6 min.", "Together these used 4.3 vCPU-hours.", "These runs were for 5 cuts of its faces together."]}}